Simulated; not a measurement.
{"formula": "La4RhInGe4", "space_group": "C2/m", "property": "band gap", "method": {"name": "HSE06, without phonons or spin–orbit coupling", "program": "dft", "known_error": "In our tests HSE06 closed several narrow gaps, of up to 0.3 eV, and an optical one of 0.75 eV. A zero can also be false where the real crystal has a lower symmetry."}, "caution": "The crystal's structure or ground state is in some doubt; see the notes after the results.", "structure": {"cell": {"a": 21.234, "b": 4.478, "c": 10.824, "beta": 104.93}, "sites": [["La", "4i", 0.2757, 0, 0.1551], ["La", "4i", 0.3685, 0, 0.503], ["La", "4i", 0.3715, 0, 0.8605], ["La", "4i", 0.4603, 0, 0.2299], ["Rh", "4i", 0.2415, 0, 0.601], ["In", "2a", 0, 0, 0], ["In", "2c", 0, 0, 0.5], ["Ge", "4i", 0.0674, 0, 0.286], ["Ge", "4i", 0.1365, 0, 0.6953], ["Ge", "4i", 0.1411, 0, 0.9403], ["Ge", "4i", 0.1989, 0, 0.3582]], "relaxed_in": "r²SCAN", "starting_structure": "a guess, made by putting other elements into another crystal's structure, and relaxing or resizing it with learned potentials"}, "values": {"band_gap_eV": 0.0}, "ground_state": {"method": "r²SCAN", "program": "dft", "energy_above_hull_meV_per_atom": 25, "band_gap_eV": 0.0, "magnetic_order": "ferromagnetic", "kind_of_order_is_decided_in_this_method": false}, "notes_on_the_results": {"notes": ["Neither spin has a gap at the Fermi level in HSE06.", "The remaining notes are on the crystal's structure and ground state.", "The magnetic order is undecided, since no order with opposed spins was tried. DFT often gives a metal weak moments that the real one lacks, so this one's may not be real."]}, "run_times": {"this_property": ["HSE06 single point with band energies (20 atoms, 36 k-points, bands at 10 k-points, spin-polarised): 2.5 min on 32 vCPUs (AMD EPYC)."]}}